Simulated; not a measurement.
{"formula": "Cs5SbS4F2", "space_group": "Amm2", "property": "band gap", "method": {"name": "HSE06, without phonons or spin–orbit coupling, but for the values that name the coupling", "program": "dft", "known_error": "In our tests on 150 semiconductors to which it gave 1 to 4 eV, HSE06 missed the measured gap by 0.3 eV on average, and was up to about 1 eV too narrow in ionic ones."}, "notes": ["The change that spin–orbit coupling makes to the gap is from HSE06 made self-consistent with it.", "Coordinates of k are in the reciprocal axes of the conventional cell."], "structure": {"cell": {"a": 9.03, "b": 12.32, "c": 7.836}, "sites": [["Cs", "2a", 0, 0, 0], ["Cs", "8f", 0.2263, 0.1992, 0.3934], ["Sb", "2b", 0.5, 0, 0.8947], ["S", "4c", 0.288, 0, 0.7218], ["S", "4e", 0.5, 0.1503, 0.0766], ["F", "4d", 0, 0.2128, 0.1303]], "relaxed_in": "r²SCAN+rVV10", "starting_structure": "a calculated one from the Alexandria database"}, "values": {"band_gap_eV": 3.37, "gap_type": "direct", "valence_top_at": "zone-boundary point k = (0, 1, 0)", "conduction_bottom_at": "zone-boundary point k = (0, 1, 0)", "least_direct_gap_eV": 3.37, "band_gap_with_spin_orbit_eV": 3.37, "least_direct_gap_with_spin_orbit_eV": 3.37}, "ground_state": {"method": "r²SCAN+rVV10", "program": "dft", "energy_above_hull_meV_per_atom": 73, "band_gap_eV": 2.57, "band_gap_with_spin_orbit_eV": 2.57, "magnetic_order": "none"}, "run_times": {"this_property": ["HSE06 single point with band energies (12 atoms, 36 k-points, bands at 3 k-points): 18 s on 16 vCPUs (AMD EPYC).", "HSE06 single point (12 atoms, 16 k-points): 11 s on 16 vCPUs (Intel Xeon).", "HSE06+SOC single point (12 atoms, 16 k-points): 71 s on 16 vCPUs (Intel Xeon).", "Together these used 27 vCPU-minutes."]}}